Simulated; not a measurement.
{"formula": "Li3NpTi2S6", "space_group": "P-1", "property": "relaxed structure and formation energy", "method": {"name": "r²SCAN", "program": "dft", "known_error": "On compounds of Pa to Cm in our tests, with or without rVV10, it missed over 50 measured formation enthalpies by 0.07 to 0.08 eV per atom and 147 volumes by 2.2% on average."}, "notes": ["A learned potential took the relaxation's first steps, and DFT finished it. No distortion of lower symmetry was looked for, except any that an order of spins or orbitals brings, so the crystal may be unstable against one.", "The values with spin–orbit coupling rest on a further run, with no atom moved and the spins started along c. All the others leave it out. With Pa to Cm we haven't tested the coupling's effect on the formation energy against measurement, and it can differ much between functionals and between programs.", "The hull is built from a list of measured and predicted phases of these elements, in the same method. Most of those were relaxed by a learned potential and then loosely by DFT, which in a few left the potential's cell as it was.", "In our tests the cohesive energies of 22 transition metals missed by 0.4 eV per atom on average, and a compound carries its elements' errors in proportion.", "In our tests the cohesive energies of Th to Cm missed by up to 1 eV per atom.", "A label such as Li1 counts that element's sites, in the structure's order.", "The formation energy is relative to bcc Li, α-Np, ω-Ti (lower in r²SCAN than its usual form) and orthorhombic S₈.", "Our list of phases has no other structure of this formula, so none was compared.", "A partly filled 5f shell has several states in r²SCAN, and a calculation can end in one that is up to 0.1 eV per atom above the lowest, with another gap and another ranking of the magnetic orders. An order of the 5f electrons can distort a crystal far more here than it really does: in our tests it strained a cubic one by 3.5%.", "The moments on neptunium are the spins alone, without the orbital moment, which opposes the spin and is usually as large or larger. The real moments on neptunium, and their order, may be quite different, or they may vanish.", "Neptunium has no stable isotope, so this crystal is radioactive.", "r²SCAN can give a metal moments that are too large, or that the real one lacks, and can choose the wrong order."], "caution": "Some of these results are doubtful; see the notes after them.", "values": {"formation_energy_eV_per_atom": -1.688, "energy_above_hull_meV_per_atom": 43, "cohesive_energy_eV_per_atom": 4.7, "band_gap_eV": 0.0, "states_at_fermi_level_per_eV_per_atom": 0.07, "unenhanced_sommerfeld_coefficient_mJ_per_K2_per_mol_of_atoms": 0.15, "density_g_per_cm3": 4.2, "volume_Å3_per_atom": 17.99, "magnetic_order": "ferromagnetic", "kind_of_order_is_decided_in_this_method": false, "net_moment_μB_per_formula_unit": 6.0, "formation_energy_with_spin_orbit_eV_per_atom": -1.679, "band_gap_with_spin_orbit_eV": 0.0, "states_at_fermi_level_with_spin_orbit_per_eV_per_atom": 0.06, "dimensions_of_bonding": 3, "is_polar": false, "nearest_neighbours_Å": {"Ti–S": 2.47, "Li–S": 2.53, "Np–S": 2.7}, "neighbours": {"Li1, Li2, Li3 and Li4": "6 S at 2.53 to 2.79 Å [LiS₆ octahedron, uneven bonds, angles 83 to 96°]", "Np1 and Np2": "6 S at 2.70 to 2.72 Å [NpS₆ octahedron, angles 85 to 95°]", "Ti1 and Ti2": "6 S at 2.47 to 2.63 Å [TiS₆ octahedron, angles 83 to 98°]", "S1, S2, S3, S4 and S6": "2 Ti at 2.47 to 2.63 Å, 3 Li at 2.53 to 2.79 Å and 1 Np at 2.70 to 2.72 Å", "S5": "3 Li (1 at 2.54, 1 at 2.64 and 1 at 2.78 Å), 2 Ti at 2.55 and 2.57 Å and 1 Np at 2.71 Å"}, "shortest_distances_of_other_pairs_Å": {"Ti–Ti": 3.45, "Li–Li": 3.53, "Np–Ti": 3.59, "Li–Ti": 3.63, "Li–Np": 3.7}, "lowest_mixture_of_other_formulas": [{"formula": "LiTiS2", "space_group": "P-3m1", "share_of_atoms": 0.667, "formation_energy_eV_per_atom": -1.633, "structure_is_from": "the Materials Project"}, {"formula": "Np2S3", "space_group": "Pnma", "share_of_atoms": 0.208, "formation_energy_eV_per_atom": -2.181, "structure_is_from": "the Materials Project"}, {"formula": "Li2S", "space_group": "Fm-3m", "share_of_atoms": 0.125, "formation_energy_eV_per_atom": -1.511, "structure_is_from": "the Materials Project"}], "energy_above_that_mixture_meV_per_atom": 43}, "structure": {"cell": {"a": 6.427, "b": 7.435, "c": 9.763, "alpha": 77.84, "beta": 77.67, "gamma": 73.69}, "sites": [["Li", "1a", 0, 0, 0], ["Li", "1h", 0.5, 0.5, 0.5], ["Li", "2i", 0.0073, 0.3361, 0.6621], ["Li", "2i", 0.4895, 0.1638, 0.8401], ["Np", "1c", 0, 0.5, 0], ["Np", "1f", 0.5, 0, 0.5], ["Ti", "2i", 0.0092, 0.1587, 0.343], ["Ti", "2i", 0.4906, 0.6558, 0.8417], ["S", "2i", 0.2269, 0.8347, 0.4201], ["S", "2i", 0.2357, 0.9797, 0.7581], ["S", "2i", 0.243, 0.3378, 0.4014], ["S", "2i", 0.258, 0.5158, 0.7413], ["S", "2i", 0.2637, 0.1644, 0.1005], ["S", "2i", 0.2729, 0.6627, 0.0834]], "relaxed_in": "r²SCAN", "before_relaxation": {"source": "a calculated one from the Alexandria database", "space_group": "C2/m", "cell": {"a": 6.327, "b": 10.965, "c": 6.485, "beta": 109.09}, "sites": [["Li", "2a", 0, 0, 0], ["Li", "4g", 0, 0.3354, 0], ["Np", "2d", 0, 0.5, 0.5], ["Ti", "4h", 0, 0.1674, 0.5], ["S", "4i", 0.2271, 0, 0.7421], ["S", "8j", 0.2425, 0.177, 0.2592]]}}, "notes_on_the_results": {"notes": ["The states at the Fermi level are averaged over about 0.1 eV. Its bands overlap so little that this average may be what gives it most of them, so they and the Sommerfeld coefficient are only rough.", "The crystal's relaxation began in space group C2/m with 12 atoms in the primitive cell, and didn't keep that symmetry.", "Through its 6 S, each Li shares edges with 6 Li, 2 Np and 4 Ti, and corners with 2 Np and 4 Ti. Through its 6 S, each Np shares edges with 6 Li and 6 Ti, and corners with 6 Li. Through its 6 S, each Ti shares edges with 6 Li, 3 Np and 3 Ti, and corners with 6 Li.", "The magnetic order is undecided, since an order that lay near or below parallel spins in rougher runs has no final run on this structure.", "Any gap is under 0.05 eV, as the valence and conduction bands touch or nearly do. They are at most 0.04 eV apart. r²SCAN puts the filled 5f levels of neptunium too high and the empty ones too low, which can close a gap, and then makes its magnetic order unreliable.", "With spin–orbit coupling any gap is at most 0.05 eV.", "Its bands, in r²SCAN, touch or overlap only slightly, and that functional can close a real gap."]}, "run_times": {"relaxation_and_ground_state": ["The learned potential PET-OMat, first guess at the structure, which DFT may not use (12 atoms): 15 s on 4 vCPUs (Intel Xeon).", "r²SCAN single point (12 atoms, 45 k-points, spin-polarised): 70 s on 4 vCPUs (Intel Xeon).", "r²SCAN single point, 24 runs (spin-polarised): from 28 s (12 atoms, 216 k-points, light settings) to 15 min (24 atoms, 108 k-points, light settings) on 16 vCPUs, summing to 95 min.", "r²SCAN relaxation, 3 runs (spin-polarised): from 2.1 min (12 atoms, 192 k-points, 6 steps) to 13 min (24 atoms, 256 k-points, 2 steps) on 16 vCPUs, summing to 24 min.", "r²SCAN relaxation (24 atoms, 100 k-points, spin-polarised, 10 steps): 29 min on 32 vCPUs (Intel Xeon).", "r²SCAN relaxation, with its SCF unconverged (24 atoms, 100 k-points, spin-polarised): 7.6 min on 16 vCPUs (Intel Xeon).", "r²SCAN single point with band energies, 3 runs (24 atoms, 256 k-points, spin-polarised): from 9.7 min (bands at 14 k-points) to 28 min (bands at 37 k-points) on 16 vCPUs (Intel Xeon), summing to 49 min.", "r²SCAN single point with density of states (24 atoms, 60 k-points, 480-point k-mesh for the density of states, spin-polarised): 4.4 min on 16 vCPUs (Intel Xeon).", "r²SCAN+SOC single point with density of states (24 atoms, 60 k-points, 480-point k-mesh for the density of states): 32 min on 16 vCPUs (Intel Xeon).", "r²SCAN+SOC single point with band energies (24 atoms, 60 k-points, bands at 20 k-points): 18 min on 16 vCPUs (Intel Xeon).", "Together these used 77 vCPU-hours."]}}